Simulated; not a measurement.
{"molecule": "ICN", "what": "The cross section and rate for the ionisation of cyanogen iodide by electrons, with its polarisability, in the gas", "formula": "CIN", "smiles": "IC#N", "about": "Each species is calculated as one molecule in vacuum, in its lowest form found. Molecules are chosen to fill series, and some have never been made.", "series": ["The ions of the nitriles XCN, in the gas"], "method": {"structure": "The lowest form found of the neutral, a singlet, from starts that the learned potential OrbMol-v2 proposed. It was relaxed in ωB97X-D3(BJ), in PySCF.", "cross_section": "The binary-encounter-Bethe (BEB) model of Kim and Rudd (Phys. Rev. A 50, 3954), a formula with no fitted constant, on the binding and kinetic energies of Hartree–Fock orbitals from PySCF 2.15.1. Those are in def2-TZVP. The level with the largest share (94%) of the orbital that ωB97X-D3(BJ)'s ion lacks is moved to ωB97M-V's vertical ionisation energy, as is any that lies above that, and the others keep Hartree–Fock's energies, which are often too deep. The rates depend strongly on those levels, so they're rougher than the peak. It's the total over all the ions that a collision gives, but leaves out excitation followed by autoionisation. Orbitals of like energies are listed together. Atoms beyond Ne have that basis uncontracted, and SBKJC core potentials, after Huo and Kim (Chem. Phys. Lett. 319, 576). Ionisation from those cores is left out.", "on_G₀W₀'s_levels": "The same sum, on ωB97X-D3(BJ)'s orbitals in that basis, with their binding energies from PySCF's G₀W₀ (density-fitted, by analytic continuation), and with no level moved. Each estimates a band of the photoelectron spectrum, without spin–orbit coupling, though beyond about 20 eV a real band often breaks up into satellites. Levels that DFT puts deeper than 40 eV only keep DFT's energies, and are marked so. A level's make-up is Löwdin's, in the free atoms' orbitals.", "dipole_and_polarisability": "ωB97M-V without its VV10 term, in PySCF, with all electrons in x2c-TZVPPall and diffuse functions. The polarisability is the electronic part alone, from the dipole in small static fields."}, "checks_against_measurements": ["On 13 measured peak cross sections of main-group molecules (etchants, CO2 and halides of Si, Ga, Ge and Sn), BEB on Hartree–Fock's levels is off by a mean of 1.54 Å² (20.6%), and it misses the limits that were set beforehand (20% in values, 50% in their differences, and 85% of those with the right sign). Its mean signed error is -9.8%, and its largest is 3.71 Å². Its differences between related molecules are 38% off, and 10 of the 11 that are clearly not zero have the right sign. On those 13, BEB on G₀W₀'s levels is off by 22.7%, and misses the limits too. On 7 more (alcohols, oxides of nitrogen and C2H2), which are too few to judge, the two are off by 12.5% and 20.6%, or 16.1% and 19.5% with a rough value for SiMe4.", "The rates, and the cross sections away from the peak, aren't checked.", "On 240 measured photoelectron bands up to 20 eV, of 50 small closed-shell molecules with no metal (matched in order), G₀W₀ is off by a mean of 0.24 eV (1.6%) and at most 1.0 eV, which passes the limit of 3% that was set beforehand. On 58 measured first bands of closed shells, many with heavy atoms, G₀W₀ is off by a mean of 0.15 eV (1.3%) and at most 0.5 eV, which passes the limit of 3% that was set beforehand. Radicals' aren't checked.", "On 16 measured polarisabilities (of hydrides, halides, three metallocenes and OsO4), ωB97M-V is off by a mean of 0.31 Å³ (3.6%), which passes the limit of 6% that was set beforehand, as do its trends. It had no case like this one, so this counts as unchecked."], "vertical_ionisation_energy_eV": {"ωB97M-V": 10.77, "PBE0-D3(BJ)": 10.71, "r²SCAN-D4": 10.64, "B2GP-PLYP-D3(BJ)": 10.81, "CCSD(T)": 10.83}, "Hartree–Fock_orbitals_[binding_eV,kinetic_eV,electrons]": [[11.2, 20.0, 4, "moved to the ionisation energy"], [14.3, 30.7, 4], [15.4, 47.2, 2], [18.1, 34.2, 2], [27.0, 16.0, 2], [33.8, 60.6, 2], [307.8, 435.8, 2], [424.4, 602.1, 2]], "BEB_cross_section_Å²": {"12 eV": 0.349, "15 eV": 1.26, "20 eV": 3.08, "30 eV": 5.46, "50 eV": 7.26, "70 eV": 7.55, "100 eV": 7.23, "200 eV": 5.6, "500 eV": 3.23, "1000 eV": 1.94}, "its_peak": {"eV": 68, "Å²": 7.55}, "BEB_rate_coefficient_for_Maxwellian_electrons_m³_per_s": {"kT = 2 eV": {"value": 1.9e-16, "with_the_methods'_highest_and_lowest_ionisation_energies": [1.9e-16, 2.1e-16]}, "kT = 3 eV": {"value": 1.7e-15, "with_the_methods'_highest_and_lowest_ionisation_energies": [1.6e-15, 1.7e-15]}, "kT = 5 eV": {"value": 1.1e-14, "with_the_methods'_highest_and_lowest_ionisation_energies": [1.1e-14, 1.1e-14]}, "kT = 10 eV": {"value": 5.5e-14, "with_the_methods'_highest_and_lowest_ionisation_energies": [5.5e-14, 5.6e-14]}}, "on_G₀W₀'s_levels": {"G₀W₀_levels_[binding_eV,kinetic_eV,electrons,make-up]": [[11.1, 21.6, 4, "78% I 5p"], [13.5, 51.8, 2, "61% N 2p, 24% N 2s"], [13.8, 31.2, 4, "44% C 2p, 34% N 2p"], [16.9, 31.4, 2, "36% I 5p, 20% I 5s"], [24.0, 16.6, 2, "68% I 5s, 24% C 2p"], [28.7, 61.0, 2, "43% N 2s, 29% C 2s"], [281.6, 435.2, 2, "99% C 1s", "DFT's"], [392.8, 601.4, 2, "99% N 1s", "DFT's"]], "BEB_cross_section_Å²": {"12 eV": 0.227, "15 eV": 1.2, "20 eV": 3.12, "30 eV": 5.64, "50 eV": 7.57, "70 eV": 7.88, "100 eV": 7.55, "200 eV": 5.86, "500 eV": 3.38, "1000 eV": 2.03}, "its_peak": {"eV": 69, "Å²": 7.88}, "BEB_rate_coefficient_for_Maxwellian_electrons_m³_per_s": {"kT = 2 eV": 1.7e-16, "kT = 3 eV": 1.5e-15, "kT = 5 eV": 1.1e-14, "kT = 10 eV": 5.6e-14}, "agreement": "Its first level, at 11.10 eV, is within 1% of ωB97M-V's vertical ionisation energy without its spin–orbit shift. Its peak is 4% above that on Hartree–Fock's levels, and its rate at kT = 3 eV is 7% below theirs."}, "in_ωB97M-V": {"dipole_moment_D": 3.74, "mean_polarisability_Å³": 7.16}, "atoms_in_ωB97X-D3(BJ)_Å": "I 0.000 0.000 0.000; C -1.985 0.094 0.015; N -3.135 0.149 0.024", "run_times": ["ωB97X-D3(BJ) relaxations of a neutral species, with its vibrations, and its single points in four functionals and with spin–orbit coupling, and its ions at that structure, its Hartree–Fock orbitals and its dipole in small fields, in PySCF (3 atoms): 204 s on 4 vCPUs (AMD EPYC).", "ωB97X-D3(BJ) single points of a neutral and its cation, with the neutral's Hartree–Fock orbitals and G0W0 levels, in PySCF (3 atoms): 11 s on 4 vCPUs (AMD EPYC)."]}